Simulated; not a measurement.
{"series": "Monolayers of SnS's type, with Sn and Se above, X and Se below", "what_changes": "the element X", "about": "These values are gathered from the members' own records, and the series may have further members that aren't given here. A pair of members is compared in the methods that have both. The methods disagree on it if two put it in opposite orders, each by more than any stated margin, and it's otherwise too close to tell if one is within that margin. Signs are counted likewise. A percentage is null where the mean size is within the margin. Agreement between methods doesn't show that they're right.", "quantities": [{"quantity": "the size of the polarisation along x, in pC/m", "methods_and_checks": ["Plane-wave PAW DFT in VASP, for free-standing layers with static nuclei, each in its method's own structure. Any values in HSE06 or the RPA are instead single points on the r²SCAN+rVV10 structures. Each layer's type of structure is assumed, and it may never have been made in that form. The layer has two puckered planes, in a rectangular cell of 4 atoms. Its polar shift is the metals' along x (armchair), against the chalcogens that they face across the layer. The barrier is the top of the path over the polar form, with that form's lattice held. A free lattice could instead turn its polar axis by way of the form with the shift along the diagonal, which lies far lower. Polarisations, energies and gaps weren't checked against measurements. r²SCAN+rVV10's polar displacements are 21% off those measured in bulk crystals."], "members": [{"member": "PbSnSe₂ (Sn and Se above, Pb and Se below)", "note": "In PBEsol its energies are single points with 20×20 k-points, which is finer than in most cases.", "r²SCAN+rVV10": 187.0, "r²SCAN": 221.0, "PBEsol": 59.0, "HSE06": 184.0, "LDA": 0.0}, {"member": "SnSe", "r²SCAN+rVV10": 306.0, "r²SCAN": 348.0, "HSE06": 303.0, "PBEsol": 0.0, "LDA": 0.0}], "agreement": {"margin": 2.0, "all methods": {"on_each_member's_sign": {"agree": 0, "disagree": 0, "too_close_to_tell": 2}, "on_each_pair's_order": {"agree": 0, "disagree": 1}}, "r²SCAN against r²SCAN+rVV10": {"on_each_member's_sign": {"agree": 2, "disagree": 0}, "on_each_pair's_order": {"agree": 1, "disagree": 0}, "mean_difference": 38.0, "mean_absolute_difference_as_percent_of_the_mean_size": 15.4, "mean_absolute_difference_in_changes_between_members_as_percent_of_their_mean_size": 6.7}, "PBEsol against r²SCAN+rVV10": {"on_each_member's_sign": {"agree": 1, "disagree": 0, "too_close_to_tell": 1}, "on_each_pair's_order": {"agree": 0, "disagree": 1}, "mean_difference": -217.0, "mean_absolute_difference_as_percent_of_the_mean_size": 88.0, "mean_absolute_difference_in_changes_between_members_as_percent_of_their_mean_size": 149.6}, "HSE06 against r²SCAN+rVV10": {"on_each_member's_sign": {"agree": 2, "disagree": 0}, "on_each_pair's_order": {"agree": 1, "disagree": 0}, "mean_difference": -3.0, "mean_absolute_difference_as_percent_of_the_mean_size": 1.2, "mean_absolute_difference_in_changes_between_members_as_percent_of_their_mean_size": 0.0}, "LDA against r²SCAN+rVV10": {"on_each_member's_sign": {"agree": 0, "disagree": 0, "too_close_to_tell": 2}, "on_each_pair's_order": {"agree": 0, "disagree": 0, "too_close_to_tell": 1}, "mean_difference": -246.0, "mean_absolute_difference_as_percent_of_the_mean_size": 100.0, "mean_absolute_difference_in_changes_between_members_as_percent_of_their_mean_size": 100.0}}}, {"quantity": "the barrier to uniform reversal with the lattice held, in meV per cell", "methods_and_checks": ["Plane-wave PAW DFT in VASP, for free-standing layers with static nuclei, each in its method's own structure. Any values in HSE06 or the RPA are instead single points on the r²SCAN+rVV10 structures. Each layer's type of structure is assumed, and it may never have been made in that form. The layer has two puckered planes, in a rectangular cell of 4 atoms. Its polar shift is the metals' along x (armchair), against the chalcogens that they face across the layer. The barrier is the top of the path over the polar form, with that form's lattice held. A free lattice could instead turn its polar axis by way of the form with the shift along the diagonal, which lies far lower. Polarisations, energies and gaps weren't checked against measurements. r²SCAN+rVV10's polar displacements are 21% off those measured in bulk crystals."], "members": [{"member": "PbSnSe₂ (Sn and Se above, Pb and Se below)", "note": "In PBEsol its energies are single points with 20×20 k-points, which is finer than in most cases.", "r²SCAN+rVV10": 13.5, "r²SCAN": 27.07, "PBEsol": 0.2, "HSE06": 12.73}, {"member": "SnSe", "r²SCAN+rVV10": 66.63, "r²SCAN": 114.68, "HSE06": 58.39, "RPA@PBEsol": 64.61}], "agreement": {"margin": 0.5, "all methods": {"on_each_member's_sign": {"agree": 1, "disagree": 0, "too_close_to_tell": 1}, "on_each_pair's_order": {"agree": 1, "disagree": 0}}, "r²SCAN against r²SCAN+rVV10": {"on_each_member's_sign": {"agree": 2, "disagree": 0}, "on_each_pair's_order": {"agree": 1, "disagree": 0}, "mean_difference": 30.8, "mean_absolute_difference_as_percent_of_the_mean_size": 76.9, "mean_absolute_difference_in_changes_between_members_as_percent_of_their_mean_size": 64.9}, "HSE06 against r²SCAN+rVV10": {"on_each_member's_sign": {"agree": 2, "disagree": 0}, "on_each_pair's_order": {"agree": 1, "disagree": 0}, "mean_difference": -4.5, "mean_absolute_difference_as_percent_of_the_mean_size": 11.2, "mean_absolute_difference_in_changes_between_members_as_percent_of_their_mean_size": 14.1}}}, {"quantity": "the energy with no polar shift over the polar form's, on that form's lattice, in meV per cell", "methods_and_checks": ["Plane-wave PAW DFT in VASP, for free-standing layers with static nuclei, each in its method's own structure. Any values in HSE06 or the RPA are instead single points on the r²SCAN+rVV10 structures. Each layer's type of structure is assumed, and it may never have been made in that form. The layer has two puckered planes, in a rectangular cell of 4 atoms. Its polar shift is the metals' along x (armchair), against the chalcogens that they face across the layer. The barrier is the top of the path over the polar form, with that form's lattice held. A free lattice could instead turn its polar axis by way of the form with the shift along the diagonal, which lies far lower. Polarisations, energies and gaps weren't checked against measurements. r²SCAN+rVV10's polar displacements are 21% off those measured in bulk crystals."], "members": [{"member": "PbSnSe₂ (Sn and Se above, Pb and Se below)", "note": "In PBEsol its energies are single points with 20×20 k-points, which is finer than in most cases.", "r²SCAN+rVV10": 21.75, "r²SCAN": 39.9, "PBEsol": 0.18, "LDA": 0.01, "HSE06": 20.49}, {"member": "SnSe", "r²SCAN+rVV10": 77.41, "r²SCAN": 152.32, "PBEsol": 0.0, "LDA": 0.0, "HSE06": 68.54}], "agreement": {"margin": 0.5, "all methods": {"on_each_member's_sign": {"agree": 0, "disagree": 0, "too_close_to_tell": 2}, "on_each_pair's_order": {"agree": 0, "disagree": 0, "too_close_to_tell": 1}}, "r²SCAN against r²SCAN+rVV10": {"on_each_member's_sign": {"agree": 2, "disagree": 0}, "on_each_pair's_order": {"agree": 1, "disagree": 0}, "mean_difference": 46.5, "mean_absolute_difference_as_percent_of_the_mean_size": 93.8, "mean_absolute_difference_in_changes_between_members_as_percent_of_their_mean_size": 102.0}, "PBEsol against r²SCAN+rVV10": {"on_each_member's_sign": {"agree": 0, "disagree": 0, "too_close_to_tell": 2}, "on_each_pair's_order": {"agree": 0, "disagree": 0, "too_close_to_tell": 1}, "mean_difference": -49.5, "mean_absolute_difference_as_percent_of_the_mean_size": 99.8, "mean_absolute_difference_in_changes_between_members_as_percent_of_their_mean_size": 100.3}, "LDA against r²SCAN+rVV10": {"on_each_member's_sign": {"agree": 0, "disagree": 0, "too_close_to_tell": 2}, "on_each_pair's_order": {"agree": 0, "disagree": 0, "too_close_to_tell": 1}, "mean_difference": -49.6, "mean_absolute_difference_as_percent_of_the_mean_size": 100.0, "mean_absolute_difference_in_changes_between_members_as_percent_of_their_mean_size": 100.0}, "HSE06 against r²SCAN+rVV10": {"on_each_member's_sign": {"agree": 2, "disagree": 0}, "on_each_pair's_order": {"agree": 1, "disagree": 0}, "mean_difference": -5.06, "mean_absolute_difference_as_percent_of_the_mean_size": 10.2, "mean_absolute_difference_in_changes_between_members_as_percent_of_their_mean_size": 13.7}}}, {"quantity": "the polar shift along x, in Å", "methods_and_checks": ["Plane-wave PAW DFT in VASP, for free-standing layers with static nuclei, each in its method's own structure. Any values in HSE06 or the RPA are instead single points on the r²SCAN+rVV10 structures. Each layer's type of structure is assumed, and it may never have been made in that form. The layer has two puckered planes, in a rectangular cell of 4 atoms. Its polar shift is the metals' along x (armchair), against the chalcogens that they face across the layer. The barrier is the top of the path over the polar form, with that form's lattice held. A free lattice could instead turn its polar axis by way of the form with the shift along the diagonal, which lies far lower. Polarisations, energies and gaps weren't checked against measurements. r²SCAN+rVV10's polar displacements are 21% off those measured in bulk crystals."], "members": [{"member": "PbSnSe₂ (Sn and Se above, Pb and Se below)", "note": "In PBEsol its energies are single points with 20×20 k-points, which is finer than in most cases.", "r²SCAN+rVV10": 0.22, "r²SCAN": 0.275, "PBEsol": 0.062}, {"member": "SnSe", "r²SCAN+rVV10": 0.364, "r²SCAN": 0.443, "PBEsol": 0.007, "LDA": 0.003}], "agreement": {"margin": 0.01, "all methods": {"on_each_member's_sign": {"agree": 1, "disagree": 0, "too_close_to_tell": 1}, "on_each_pair's_order": {"agree": 0, "disagree": 1}}, "r²SCAN against r²SCAN+rVV10": {"on_each_member's_sign": {"agree": 2, "disagree": 0}, "on_each_pair's_order": {"agree": 1, "disagree": 0}, "mean_difference": 0.067, "mean_absolute_difference_as_percent_of_the_mean_size": 22.9, "mean_absolute_difference_in_changes_between_members_as_percent_of_their_mean_size": 16.7}, "PBEsol against r²SCAN+rVV10": {"on_each_member's_sign": {"agree": 1, "disagree": 0, "too_close_to_tell": 1}, "on_each_pair's_order": {"agree": 0, "disagree": 1}, "mean_difference": -0.258, "mean_absolute_difference_as_percent_of_the_mean_size": 88.2, "mean_absolute_difference_in_changes_between_members_as_percent_of_their_mean_size": 138.2}}}, {"quantity": "the gap, in eV", "methods_and_checks": ["Plane-wave PAW DFT in VASP, for free-standing layers with static nuclei, each in its method's own structure. Any values in HSE06 or the RPA are instead single points on the r²SCAN+rVV10 structures. Each layer's type of structure is assumed, and it may never have been made in that form. The layer has two puckered planes, in a rectangular cell of 4 atoms. Its polar shift is the metals' along x (armchair), against the chalcogens that they face across the layer. The barrier is the top of the path over the polar form, with that form's lattice held. A free lattice could instead turn its polar axis by way of the form with the shift along the diagonal, which lies far lower. Polarisations, energies and gaps weren't checked against measurements. r²SCAN+rVV10's polar displacements are 21% off those measured in bulk crystals."], "members": [{"member": "PbSnSe₂ (Sn and Se above, Pb and Se below)", "note": "In PBEsol its energies are single points with 20×20 k-points, which is finer than in most cases.", "r²SCAN+rVV10": 1.359, "r²SCAN": 1.428, "PBEsol": 0.829, "LDA": 0.76, "HSE06": 1.568}, {"member": "SnSe", "r²SCAN+rVV10": 1.376, "r²SCAN": 1.476, "PBEsol": 0.643, "PBEsol with spin–orbit coupling": 0.599, "LDA": 0.598, "HSE06": 1.61}], "agreement": {"margin": 0.02, "all methods": {"on_each_member's_sign": {"agree": 2, "disagree": 0}, "on_each_pair's_order": {"agree": 0, "disagree": 1}}, "r²SCAN against r²SCAN+rVV10": {"on_each_member's_sign": {"agree": 2, "disagree": 0}, "on_each_pair's_order": {"agree": 0, "disagree": 0, "too_close_to_tell": 1}, "mean_difference": 0.0845, "mean_absolute_difference_as_percent_of_the_mean_size": 6.2, "mean_absolute_difference_in_changes_between_members_as_percent_of_their_mean_size": null}, "PBEsol against r²SCAN+rVV10": {"on_each_member's_sign": {"agree": 2, "disagree": 0}, "on_each_pair's_order": {"agree": 0, "disagree": 0, "too_close_to_tell": 1}, "mean_difference": -0.631, "mean_absolute_difference_as_percent_of_the_mean_size": 46.2, "mean_absolute_difference_in_changes_between_members_as_percent_of_their_mean_size": null}, "LDA against r²SCAN+rVV10": {"on_each_member's_sign": {"agree": 2, "disagree": 0}, "on_each_pair's_order": {"agree": 0, "disagree": 0, "too_close_to_tell": 1}, "mean_difference": -0.688, "mean_absolute_difference_as_percent_of_the_mean_size": 50.3, "mean_absolute_difference_in_changes_between_members_as_percent_of_their_mean_size": null}, "HSE06 against r²SCAN+rVV10": {"on_each_member's_sign": {"agree": 2, "disagree": 0}, "on_each_pair's_order": {"agree": 0, "disagree": 0, "too_close_to_tell": 1}, "mean_difference": 0.222, "mean_absolute_difference_as_percent_of_the_mean_size": 16.2, "mean_absolute_difference_in_changes_between_members_as_percent_of_their_mean_size": null}}}]}